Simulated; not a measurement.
{"formula": "SrBeGeO4", "space_group": "I-4", "property": "orbital make-up of the electronic states", "method": {"name": "r²SCAN, with Löwdin's projections of the states", "program": "our DFT code", "known_error": "In our tests on 61 crystals, our DFT code and VASP agreed within 0.05 eV on a centre and 1 point on a share nine times in ten, but another choice of orbitals often changes a share by 10 to 60% of itself, and typically moves a centre by 0.1 eV, or by 0.3 for an early metal's d and 0.7 for a metal's p."}, "notes": ["Our DFT code projects the states on free atoms' orbitals, made orthogonal by Löwdin's method, and our own script averages over energy, so counts and shares are approximate.", "A shell's centre is the mean energy of the middle 80% of its filled states, over all its element's atoms, and its marks are the means around their 10% and 90% points. Its count includes its share of the bonds, so a formally empty shell has one too.", "What a shell has below the lowest energy that is counted, as in the 2s bands of N, O and F, is left out, so its count can be short.", "Energies are from the valence-band top, and states are counted down to −12 eV, or −17 for Ge 4s. A shell may have gaps between its marks, so its centre is a mean and needn't be a level. Weight in a distant band can pull a mark far out, and the centre too.", "The shares of the highest filled and the lowest empty state are means over any states that are degenerate with them. Those within 0.3 eV can differ, since a flatter band nearby can outweigh that state.", "The empty d shell of Sr is projected on for the shares, and not for the counts.", "The d shell of Sr is wide enough to take in part of the neighbours' states, so its weight in the filled states can be too high.", "The remaining notes are on the crystal's structure and ground state.", "The gap in r²SCAN is typically 20 to 30% too narrow, by our tests."], "caution": "Some of these results are doubtful; see the notes after them.", "values": {"filled_shells": {"Ge 4s": {"electrons_per_atom": 0.6, "centre_eV": -6.54, "lower_mark_eV": -6.9, "upper_mark_eV": -5.1}, "Ge 4p": {"electrons_per_atom": 1.0, "centre_eV": -3.44, "lower_mark_eV": -4.4, "upper_mark_eV": -1.4}, "O 2p": {"electrons_per_atom": 5.1, "centre_eV": -1.67, "lower_mark_eV": -4.7, "upper_mark_eV": -0.2}}, "shares_within_0.3_eV_of_the_valence_band_top_percent": {"O 2p": 95, "Sr 4d": 2, "the rest": 3}, "shares_within_0.3_eV_of_the_conduction_band_bottom_percent": {"Ge 4s": 10, "O 2p": 9, "the rest": 81}, "shares_of_the_highest_filled_state_percent": {"O 2p": 96, "Sr 4d": 1, "the rest": 3}, "shares_of_the_lowest_empty_state_percent": {"Ge 4s": 9, "O 2p": 6, "the rest": 84}}, "structure": {"cell": {"a": 5.146, "c": 7.005}, "sites": [["Sr", "2a", 0, 0, 0], ["Be", "2c", 0, 0.5, 0.25], ["Ge", "2b", 0, 0, 0.5], ["O", "8g", 0.1287, 0.2521, 0.361]], "relaxed_in": "r²SCAN", "starting_structure": "a calculated one from the Alexandria database"}, "ground_state": {"method": "r²SCAN", "program": "our DFT code", "energy_above_hull_meV_per_atom": 18, "magnetic_order": "none"}, "notes_on_the_results": {"notes": ["The rest of the states lies in shells that aren't named, such as most elements' outer s, or in no orbital, as between the atoms. At the conduction-band bottom it is so large that the named shells are a poor description. Most metals' empty p shells aren't projected on, so their neighbours' counts and shares take in part of that weight."]}, "run_times": {"this_property": ["Our DFT code, r²SCAN single point with density of states, 2 runs (7 atoms, 7×7×7 k-mesh, 15×15×15 k-mesh for the density of states): 20 to 26 s each on 16 vCPUs (Intel Xeon).", "Of these, the runs added for the analysis of the shells (methods run: r²SCAN) used 5.3 vCPU-minutes.", "Of these, the runs added for the analysis of the band edges (methods run: r²SCAN) used 6.9 vCPU-minutes.", "A calculation may also rest on runs that weren't added for it."]}}